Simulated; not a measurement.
{"formula": "Ag3TaS4", "space_group": "P-43m", "property": "piezoelectric response", "method": {"name": "r²SCAN+rVV10, from the Berry phases and stresses of strained cells, the Born charges and the vibrations at Γ, at 0 K, with the response to a field in r²SCAN", "program": "dft", "known_error": "In our tests of r²SCAN on three crystals like wurtzite, d₃₃ was 2 to 20% from the measured one, and a soft crystal's coefficients, or those whose electrons' and atoms' parts largely cancel, can be much further off."}, "notes": ["The coefficients are the independent ones of one domain, in Voigt's notation, with x along a and y in the plane of a and b. e is for a held strain, and d for a free crystal. Both change sign in the inverted crystal.", "The values leave out spin–orbit coupling.", "The remaining notes are on the crystal's structure and ground state.", "r²SCAN+rVV10 puts Cu's and Ag's filled d levels too high, so such a compound's gap is typically 0.6 to 1.1 eV too narrow, and can close."], "caution": "Some of these results are doubtful; see the notes after them.", "structure": {"cell": {"a": 6.015}, "sites": [["Ag", "3c", 0, 0.5, 0.5], ["Ta", "1b", 0.5, 0.5, 0.5], ["S", "4e", 0.2762, 0.2762, 0.2762]], "relaxed_in": "r²SCAN+rVV10", "starting_structure": "a calculated one, made by putting other elements into a structure from the Materials Project or the Crystallography Open Database and relaxing it with the learned potential PET-OMat"}, "values": {"largest_longitudinal_e_C_per_m2": 0.03, "largest_longitudinal_d_pC_per_N": 2.6, "largest_shear_d_pC_per_N": 4.6, "size_of_hydrostatic_d_pC_per_N": 0.0, "largest_longitudinal_g_mV_m_per_N": 60.5, "largest_thickness_coupling_k2_percent": 0.1, "largest_shear_thickness_coupling_k2_percent": 0.3, "largest_clamped_film_e31f_C_per_m2": 0.05, "largest_harvesting_figure_GPa": 0.05, "e_C_per_m2": {"e14": -0.03}, "d_pC_per_N": {"d14": -4.6}, "elastic_constants_GPa": {"C11": 56.6, "C12": 10.7, "C44": 5.9}}, "ground_state": {"method": "r²SCAN+rVV10", "program": "dft", "energy_above_hull_meV_per_atom": 34, "magnetic_order": "none"}, "notes_on_the_results": {"notes": ["The longitudinal e is largest in size along [111], at −0.03 C/m². Of that, +0.06 comes from the electrons with the atoms held, and −0.09 from the atoms' shifts, to which the vibration at 373 cm⁻¹ (80% S and 18% Ta, by kinetic energy) gives −0.22.", "A plate's most nearly longitudinal thickness vibration has a coupling k² of up to 0.1%, with the plate's normal along [111]. Along it, the static permittivity with the cell held is 4.9, and the stiffness against stretching is 34 GPa. A shear thickness vibration's k² is up to 0.3%, with the normal along [110]. Its motion is along (x, y, z) = (0.00, 0.00, 1.00), with an e of 0.03 C/m² in size and a stiffness at zero field of 5.9 GPa. The static permittivity along that normal is 4.9.", "In a film that its substrate holds in the plane, the transverse coefficient e₃₁,f, which is the charge on its faces for a stretch in the plane, is up to 0.05 C/m² in size, with the film's normal along (x, y, z) = (0.38, 0.38, 0.84). The harvesting figure e₃₁,f²/ε is under 0.1 GPa.", "In size, the largest longitudinal d is 2.6 pC/N, along [111]. The largest voltage coefficient g of a plate with electrodes on its faces, which is d over the free crystal's permittivity, both along its normal, is 60.5 mV m/N, along [111]. The largest shear coefficient of any cut is 4.6 pC/N in size, with the field along [001], and the shear in the plane normal to the field. The crystal isn't polar, so an equal pressure on all sides gives no polarisation.", "No total e here reaches 0.1 C/m², and two programs' values can differ by 0.02 C/m², so e and the figures that follow from it are rough."]}, "run_times": {"this_property": ["r²SCAN+rVV10 finite-difference Γ-point phonons with their ground state (8 atoms, 5×5×5 k-mesh): 33 s on 16 vCPUs (AMD EPYC).", "r²SCAN DFPT permittivity and Born charges with their ground state (8 atoms, 5×5×5 k-mesh, further k-points of its own for the field's response): 20 s on 4 vCPUs (AMD EPYC).", "r²SCAN+rVV10 single point with Berry-phase polarisation, 3 runs (8 atoms, 4×4×4 k-mesh): 20 to 44 s each on 4 vCPUs (AMD EPYC), summing to 96 s.", "Together these used 17 vCPU-minutes."]}}